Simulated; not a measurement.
{"formula": "ScAm2TaO6", "space_group": "P2_1/c", "property": "electric field gradients and quadrupole couplings", "method": {"name": "r²SCAN", "program": "dft", "known_error": "In our tests on 74 crystals, none a known magnet or with a U, 83 quadrupole couplings lay typically 10% from the measured ones, but small ones can be far off, and in four salts with nearly degenerate d orbitals Fe's Mössbauer splittings were mostly 1.6 to 3 times too large."}, "notes": ["The gradients are for atoms at rest. Vzz is the tensor's principal value of largest size. A coupling is the size of eQVzz/h, for the isotope's tabulated quadrupole moment Q (Stone, IAEA, INDC(NDS)-0833, 2021). A site's number counts its element's sites in the structure's order.", "Spin–orbit coupling is left out, which can move the gradients at and beside Am and Ta. In our tests it moved some heavy elements' by next to nothing, and Bi's in Bi₂Se₃ by over half.", "The gradients are those of the magnetic state, whose order, uneven filling of the orbitals or slight distortion can give a site a gradient or an asymmetry that the structure's symmetry forbids. Where it makes a site's atoms differ, the largest is given. An NQR line leaves out the hyperfine field of that order, which would split it.", "The remaining notes are on the crystal's structure and ground state.", "Rough estimates, from structures that learned potentials relaxed, put some other structures of this formula higher, and DFT didn't calculate them.", "Nearly all the compounds of Am from which the hull is built are copies of like elements' compounds, so a missing competing phase is likelier than usual.", "A partly filled 5f shell has several states in r²SCAN, and a calculation can end in one that is up to 0.1 eV per atom above the lowest, with another gap and another ranking of the magnetic orders. In our tests against measurement, r²SCAN bound trivalent americium too weakly, by about 0.8 eV for each Am atom, and tetravalent by 0.4. So it can make americium divalent where it really isn't.", "The ground state's moments on americium are the spins alone, without the orbital moments that spin–orbit coupling brings. In trivalent americium, the usual kind, the orbital moment cancels the spin, so americium may really have no moment.", "r²SCAN puts the filled 5f levels of americium too high and the empty ones too low, so the real gap may be much wider than r²SCAN's, as it was by 1.5 to 2 eV in our tests of three dioxides.", "With spin–orbit coupling a gap in r²SCAN is usually too narrow, so it needn't be nearer the real one than the gap without.", "r²SCAN can choose the wrong magnetic order, or give one to a crystal that really has none."], "caution": "Some of these results are doubtful; see the notes after them.", "structure": {"cell": {"a": 5.676, "b": 5.73, "c": 9.826, "beta": 125.2}, "sites": [["Sc", "2a", 0, 0, 0], ["Am", "4e", 0.2613, 0.0387, 0.7497], ["Ta", "2d", 0.5, 0, 0.5], ["O", "4e", 0.178, 0.016, 0.2568], ["O", "4e", 0.2668, 0.7136, 0.0411], ["O", "4e", 0.3318, 0.2258, 0.0437]], "relaxed_in": "r²SCAN", "starting_structure": "a guess, made by putting other elements into another crystal's structure, with its cell estimated from like compounds, by learned potentials and a fit to DFT's volumes"}, "values": {"sites": {"Sc": {"Vzz_1e21_V_per_m2": 0.51, "asymmetry": 0.23, "Vzz_axis": "at 56° to its shortest bond (to O)", "isotope": "45Sc", "quadrupole_coupling_size_MHz": 2.71, "highest_NQR_line_MHz": 0.578}, "Am": {"Vzz_1e21_V_per_m2": null}, "Ta": {"Vzz_1e21_V_per_m2": -4.24, "asymmetry": 0.65, "isotope": "181Ta", "quadrupole_coupling_size_MHz": 325, "highest_NQR_line_MHz": 66.6}, "O1": {"Vzz_1e21_V_per_m2": -0.66, "asymmetry": 0.9, "isotope": "17O", "quadrupole_coupling_size_MHz": 0.409, "highest_NQR_line_MHz": 0.11}, "O2": {"Vzz_1e21_V_per_m2": 0.99, "asymmetry": 0.49, "isotope": "17O", "quadrupole_coupling_size_MHz": 0.613, "highest_NQR_line_MHz": 0.176}, "O3": {"Vzz_1e21_V_per_m2": 0.96, "asymmetry": 0.79, "isotope": "17O", "quadrupole_coupling_size_MHz": 0.597, "highest_NQR_line_MHz": 0.163}}}, "ground_state": {"method": "r²SCAN", "program": "dft", "energy_above_hull_meV_per_atom": 0, "magnetic_order": "antiferromagnetic"}, "notes_on_the_results": {"notes": ["In 10²¹ V/m², Vzz comes out as −20.6 (asymmetry 0.08) at Am. That isn't given as a value, since the f shell may be partly filled, and this calculation can't be relied on for which of its orbitals are filled.", "Where the asymmetry is near 1, Vzz's sign and axis say little."]}, "run_times": {"this_property": ["r²SCAN single point with electric field gradients (20 atoms, 150 k-points, spin-polarised): 1.9 min on 16 vCPUs (Intel Xeon)."]}}